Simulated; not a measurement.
{"formula": "Li2ZnCl4", "space_group": "Fd-3m", "property": "Bader charges", "method": {"name": "r²SCAN, with Bader's analysis of the density", "program": "our DFT code", "known_error": "In our tests on over 100 crystals, our DFT code's and VASP's mean charges of an element differed by 0.01 e in the median, and by about 0.3 e at most, in perchlorates, where our DFT code's match a calculation with all the electrons."}, "notes": ["A Bader charge is not an oxidation state: in a salt it's usually smaller, and in an alloy it also counts how the atoms share the space.", "Our own script averages the atoms' charges, and gives any maximum of the density on a bond between two like atoms of a non-metal or metalloid to those atoms.", "The remaining notes are on the crystal's structure and ground state.", "The gap of a halide in r²SCAN is typically 25 to 35% too narrow, by our tests."], "structure": {"origin_choice": 2, "cell": {"a": 10.318}, "sites": [["Li", "16c", 0, 0, 0], ["Zn", "8b", 0.375, 0.375, 0.375], ["Cl", "32e", 0.247, 0.247, 0.247]], "relaxed_in": "r²SCAN", "starting_structure": "a measured one from the Crystallography Open Database"}, "values": {"mean_charges_e": {"Li": 0.91, "Zn": 1.2, "Cl": -0.76}, "mean_basin_volumes_Å3": {"Li": 3.6, "Zn": 12.6, "Cl": 29.4}}, "ground_state": {"method": "r²SCAN", "program": "our DFT code", "energy_above_hull_meV_per_atom": 0, "magnetic_order": "none"}, "run_times": {"this_property": ["Our DFT code, r²SCAN single point with Bader charges (14 atoms, 5×5×5 k-mesh): 8 s on 4 vCPUs (AMD EPYC)."]}}